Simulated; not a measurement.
{"fragment": "Ir(acac)(CO)2", "formula": "IrC7H7O4", "covered_by": "NH*, 14 in the cell, or 7.7 a nm²", "abbreviations": {"acac": "acetylacetonate, C5H7O2"}, "face": "Ir(211)", "about": "Part of a network of reactions for the thermal atomic layer deposition of Ir on itself. The slab was cut from the crystal at rev-vdW-DF2's lattice (a = 3.859 Å), and is 8.5 Å thick, with its lowest 50% of atoms held. It has (111) terraces three atoms wide, between (100) steps. In rev-vdW-DF2's tests of this slab with Cl, CO and an adatom, a finer k-mesh than the energies' moved an energy of adsorption by up to 0.008 eV (0.4%), a wider cell (where the site was the same) by 0.009 eV (0.5%), and more held layers by 0.02 eV (1.2%), where the percentages are of those energies' mean size.", "method": "Plane-wave PAW DFT in our DFT code. rev-vdW-DF2 made the structures and vibrations, from starts that learned potentials proposed, and r²SCAN+rVV10, optB88-vdW and RPBE are single points on those structures. optB88-vdW is close kin to rev-vdW-DF2, so their agreement shows little. RPBE has no dispersion, so it binds large fragments too weakly, to the slab and to each other. A star marks what is adsorbed. Energies are electronic, with no zero-point energy unless they say so. PET-MAD ran with D3 dispersion. The slab is Ir120, with its lowest 60 atoms held, in a cell of 1.82 nm² by 27.5 Å, with a dipole correction. Its k-mesh is 2×2 shifted for structures and 2×2 shifted for energies, which are extrapolated from a Gaussian smearing of 0.2 eV. Each energy had a search for lower electronic states. rev-vdW-DF2's also tested for a magnet, and the other methods have spin only where it found one. In a bond or a structure the slab's atoms are marked (s) and the layer's (l), and z is from the slab's highest atom under the layer alone. Atoms count as bonded within 1.22 times the sum of their covalent radii plus 0.1 Å, and hollows of different stacking aren't told apart. Wavenumbers are with the slab held still, so by the reduced mass the stretch of a bond to one of its atoms is too low, by up to about half where that atom is much the lighter. The layer is held still too, so the stretch of a heavy atom's bond to one of its light atoms can be several times too low. The layer's copies are spectators, and whatever the equation names is added to them. Every structure has that same count, which stay whole on the slab but are arranged anew, and its energy is taken against the layer alone, as its own search arranged it, which needn't be the lowest way. What is added can squeeze the spectators into the rest of a small cell, which can cost more than on a wide face at this coverage. Only a metal atom that is added, bare or in a complex, may bond to spectators, and not if one of its ligands is their like. Any other bond to one counts as another species, and so as another step. Whether such a layer would form, or last at a process's temperature, isn't tested here.", "the_layer_alone_in_rev-vdW-DF2": {"copies_by_their_bonds": {"N to 2 Ir": 7, "N to 3 Ir": 7}}, "known_errors": ["Against 9 binding energies of H, O and small molecules on Ru, Rh and Ir, derived from measurements, the mean absolute error was 0.33 eV (29% of the mean size) in rev-vdW-DF2, 0.49 (43%) in r²SCAN+rVV10, 0.33 (29%) in optB88-vdW and 0.29 (25%) in RPBE. In rev-vdW-DF2, all of them were too strong. RPBE's error is mostly that of NH₃ and two alkanes, which it binds too weakly or not at all. In rev-vdW-DF2, 7 differences between them of over 0.2 eV (0.61 on average) were 25% off, and 100% had the right sign. So rev-vdW-DF2 missed our pass mark (0.2 eV and 25%, with differences under 50% off and 85% right in sign). Trends between faces are barely tested. No measured case had a halogen, a precursor or a large ligand, or was on Mo or a compound.", "In all 26 whole reactions that were checked against tabulated enthalpies (of metal halides, carbonyls and RuO₄), all four methods put the way from the gaseous precursor to the film too far uphill, by a mean 1.6 to 1.9 eV a molecule (47% to 57% of the mean size). Their spread doesn't show this error, and how it's shared among the steps is unknown.", "That check is of clean faces. Among spectators only two values were checked, water's binding among O on Ru and CO's barrier to burning among O on Rh (with 0.44 of a layer, against the measured 0.5), and the mean absolute error was 0.18 eV (20% of the mean size) in rev-vdW-DF2, 0.33 (37%) in r²SCAN+rVV10, 0.18 (21%) in optB88-vdW and 0.27 (30%) in RPBE. These are too few for a pass.", "A lower arrangement may exist. A fragment that is no step's reactant has seldom had such a start.", "Of 161 random states and tops on covered faces, a search twice as long from another seed found one lower by over 0.1 eV for 29 (18%), by 1.12 eV at most, and only a higher one for 25. It found one for 1 of the 2 that had none.", "In 14 random cases with no spin in the narrower cells, VASP's r²SCAN+rVV10 gave the saddles' heights over their two ends within 0.008 eV of this program's on average (1.0% of their mean size), and 0.04 eV at worst."], "search": "The learned potential PET-MAD relaxed 56 starts, and then 32 changes to the lowest. The starts brought the free molecule down onto the layer or into a hole in it, or took its poses from the clean face, so a lower form may lie behind a barrier. Some were set aside, as it broke up (10 starts); two spectators came within bonding distance (4 starts). Another learned potential relaxed the lowest again. DFT relaxed 6 of the proposed structures. The given state is from one that was taken from the path of a step.", "reaction": "Ir(acac)(CO)2(g) → Ir(acac)(CO)2*", "its_energy_eV": {"covered": {"rev-vdW-DF2": -2.18, "r²SCAN+rVV10": -2.88, "optB88-vdW": -1.98, "RPBE": 0.88, "range": "3.76 eV, 190% of their mean size (0.90 eV without RPBE)", "signs": "differ, but only by RPBE's"}, "clean": {"rev-vdW-DF2": -4.36, "r²SCAN+rVV10": -5.1, "optB88-vdW": -4.24, "RPBE": -1.97}}, "rise_from_the_clean_face_eV": {"rev-vdW-DF2": 2.17, "r²SCAN+rVV10": 2.22, "optB88-vdW": 2.27, "RPBE": 2.86, "range": "0.69 eV, 29% of their mean size (0.10 eV without RPBE)", "signs": "agree"}, "entrance": "PET-MAD pressed the molecule through the layer onto the slab and lifted it off in several ways, and DFT relaxed only the highest point of the lowest one or two, with the height of its centre held and springs that keep its bonds from stretching far, which can raise it. A point whose layer then moved by over 0.8 Å is passed over, so the easiest way in may be lower. It lay 2.8 Å from the slab, and at -0.60 eV against the free molecule in rev-vdW-DF2. So no clear barrier over the gas was seen, but the potential may hide one further in. The layer moved by up to 0.5 Å in that relaxation, so a point further in may lie higher.", "in_rev-vdW-DF2": {"bonded": "Ir to 5 Ir; C to 1 Ir (×2); O to 1 Ir; C to 2 Ir", "bonded_on_the_clean_face": "Ir to 5 Ir; C to 1 Ir (×3); O to 1 Ir", "bonds_to_the_slab_Å": {"Ir1–Ir(s)": [2.64, 2.67, 2.69, 2.69, 2.75], "C6–Ir(s)": [2.11], "O7–Ir(s)": [2.11], "C8–Ir(s)": [2.14], "C16–Ir(s)": [2.0, 2.17]}, "own_bonds_Å": {"C2–C6": 1.51, "C6–O7": 1.35, "C6–C8": 1.5, "C8–C10": 1.5, "C10–C11": 1.5, "Ir1–O15": 2.19, "C10–O15": 1.25, "Ir1–C16": 2.25, "C16–O17": 1.21, "Ir1–C18": 1.85, "C18–O19": 1.17}, "bader_charge_e": -0.83, "bader_charges_e": {"Ir1": 0.44, "C2": 0.03, "C6": 0.52, "O7": -1.01, "C8": -0.1, "C10": 0.88, "C11": 0.0, "O15": -1.08, "C16": 0.68, "O17": -1.13, "C18": 0.91, "O19": -1.14}, "work_function_eV": {"the_layer_alone": 3.64, "with_it": 3.77}, "wavenumbers_cm-1": "51 59 78 85 97 106 115 126 134 148 175 195 204 223 233 244 286 365 372 383 394 441 469 495 504 519 540 567 627 667 812 851 944 963 978 1006 1038 1122 1186 1226 1292 1329 1335 1409 1417 1421 1422 1560 1645 1918 2893 2907 2948 2980 3008 3037 3055", "to_the_nearest_spectators_Å": ["O7–H(l) 1.92", "H3–H(l) 2.20", "O19–H(l) 2.41"], "structure_Å": "Ir1 0.00 0.00 0.71; C2 -4.06 3.79 2.84; H3 -4.41 4.81 2.61; H4 -4.89 3.08 2.70; H5 -3.77 3.76 3.91; C6 -2.88 3.45 1.97; O7 -2.03 4.43 1.63; C8 -2.25 2.09 2.09; H9 -2.84 1.46 2.79; C10 -0.88 2.17 2.68; C11 -0.67 3.02 3.91; H12 -1.40 2.73 4.68; H13 0.34 2.89 4.29; H14 -0.86 4.08 3.67; O15 0.12 1.55 2.26; C16 -2.00 -0.56 1.57; O17 -2.35 -0.72 2.72; C18 0.90 -1.16 1.83; O19 1.42 -1.88 2.60; Ir(s) 0.24 -1.15 -1.65; Ir(s) -0.32 1.47 -1.59; Ir(s) 2.12 0.60 -0.81; Ir(s) -2.41 1.08 0.21; Ir(s) -1.95 -1.67 -0.09; Ir(s) -3.00 3.76 -0.12; H(l) -0.24 4.29 0.95; H(l) -5.98 5.92 1.54; H(l) 1.46 -3.69 1.01"}, "doubts": ["Some of these results are doubtful; see the notes after them."], "notes_on_the_results": {"doubts": ["On PET-MAD 10 of 56 starts of Ir(acac)(CO)2* broke up, so it may split where it reaches the slab, as most of those starts put it in a ready hole in the layer. Its state is only the lowest that stayed whole."]}, "run_times": ["a search for a fragment's layers with the learned potential PET-MAD (200 atoms): 4,865 s on 16 vCPUs (AMD EPYC).", "anneals by molecular dynamics, and relaxations with a learned potential, and not DFT (148 atoms): 34 s on one shared H100.", "relaxations with a learned potential, and not DFT, 2 runs (148 to 167 atoms): 1 to 3 s each on one shared H100.", "rev-vdW-DF2 relaxation of a slab in our DFT code, 10 runs (148 to 167 atoms): 391 to 4,124 s each on 16 vCPUs (AMD EPYC, Intel Xeon).", "rev-vdW-DF2 single point on a slab in our DFT code, with a search for lower electronic states, 7 runs (148 to 167 atoms): 125 to 826 s each on 16 vCPUs (AMD EPYC, Intel Xeon).", "a search for a fragment's poses with the learned potential PET-MAD (139 atoms): 2,344 s on 16 vCPUs (Intel Xeon).", "a search for a fragment's poses among spectators with the learned potential PET-MAD (167 atoms): 2,755 s on 16 vCPUs (AMD EPYC).", "r²SCAN+rVV10 single point on a slab in our DFT code, with a search for lower electronic states, 4 runs (148 to 167 atoms): 312 to 422 s each on 16 vCPUs (AMD EPYC).", "optB88-vdW single point on a slab in our DFT code, with a search for lower electronic states, 4 runs (148 to 167 atoms): 103 to 269 s each on 16 vCPUs (AMD EPYC, Intel Xeon).", "RPBE single point on a slab in our DFT code, with a search for lower electronic states, 4 runs (148 to 167 atoms): 74 to 108 s each on 16 vCPUs (AMD EPYC).", "rev-vdW-DF2 force constants of an adsorbate by finite differences in our DFT code, 4 runs (167 atoms): 1,381 to 2,653 s each on 16 vCPUs (AMD EPYC, Intel Xeon).", "rev-vdW-DF2 relaxation with a molecule's height held in our DFT code, with the learned potential PET-MAD choosing the steps, 2 runs (167 atoms): 1,224 to 2,589 s each on 16 vCPUs (AMD EPYC, Intel Xeon)."]}